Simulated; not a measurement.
{"compound": "Fe(C6H4N)(C5H5)", "formula": "C11H9FeN", "g_per_mol": 211.0, "ligands_with_charges_guessed_from_their_bond_lengths": {"C6H4N": "[N-]=C=C1C=CC=C1, bound by 5 C", "C5H5": "c1cc[cH-]c1, bound by 5 C"}, "crystal": "The start is a measured structure (at 293 K, Nemykin et al., 2007, doi:10.1021/om070160k; COD 4073193). As it's used here, it's in P2_12_12_1 and is made of molecules, with 4 C11H9FeN in a primitive cell.", "method": "Plane-wave PAW DFT in VASP 6.6.1, at 520 eV, without spin–orbit coupling. rev-vdW-DF2 relaxed the crystal, with its cell and in its starting symmetry unless a mode at Γ proved clearly unstable, and the free molecule. r²SCAN-D4, r²SCAN+rVV10 and, in all but the dearest crystals, PBE0-D4 are single points on those structures. The compound is taken to stay this crystal and to evaporate whole: melting, other crystal forms, the loss of a ligand and decomposition weren't calculated, so a value doesn't show that it can be sublimed. Each molecule is in a cube that keeps it over 9 Å from its images, with a dipole correction. The crystal's k-mesh is 2×2×2 for its energies, in a primitive cell of 7.5×10.3×11.0 Å. PBE0's exact exchange is cut off at 7 Å in both phases. No larger or smaller molecule was tried in the vapour. Every method shares rev-vdW-DF2's harmonic vibrations. The crystal has no thermal expansion or disorder, which overstates the entropy of sublimation and the pressure. The gas is ideal, with one conformer and any mirror image. Above its melting point the real pressure is the liquid's, which is lower. The vibrations come from finite differences, of 0.007 Å in the gas and 0.007 Å in the crystal, in a cell of 176 atoms at one k-point, with Phonopy and no dipole–dipole correction. Imaginary modes count as real, and none as under 8 cm⁻¹. By our own approximation, each group that can turn has a weak further spring, so that its entropy tends to a free rotor's and doesn't grow without limit.", "known_errors": ["In a check against measurements, rev-vdW-DF2 met our marks for enthalpies and temperatures, but missed our mark for changes between like compounds. They're mostly halides, carbonyls, cyclopentadienyls and β-diketonates, with no amide or alkoxide. Some vibrations, single points and gases' shapes were redone after its first scores.", "On 69 measured crystals the enthalpy's mean error was 13% in rev-vdW-DF2, 13% in r²SCAN-D4, 19% in r²SCAN+rVV10 and 11% in PBE0-D4, with biases of +8%, +3%, +17% and +3%. Part of that is the measurements', as two of one compound differ by 13% on average, in the 39 that have several. In rev-vdW-DF2 the change between 92 like pairs was off by 14 kJ/mol (81% of its mean size), with the right sign in 40 of the 53 changes of 10 kJ/mol or more.", "On 29, the kelvins at which a measured pressure is reached were off by 8%, 12%, 8% and 12%, in that order of methods, and the pressures by a mean 1.0, 1.6, 1.0 and 1.7 powers of ten. For the 16 metal-organics, hypothetical packings included, log10 of the calculated pressure over the measured one averaged +1.2, +1.9, +0.1 and +2.4, and 9 M(acac)3's entropies of sublimation were 12 to 20% too high, which r²SCAN+rVV10's high enthalpies offset.", "Hypothetical packings were off by 24% in 25 enthalpies and 15% in 6 temperatures, in rev-vdW-DF2. The worst temperature, ZrBr4's, was off by -44%.", "A second DFT program, our DFT code, repeated 44 early crystals' static energies on the same structures. It differed by a mean 1.5% in r²SCAN+rVV10, but was always lower in rev-vdW-DF2: by 4 to 7% for compounds with carbon, and by up to 18% for halides.", "In small crystals, 680 eV (six tested) or finer grids (five) moved the static energies by 0.6% at most. Another 3 Å on the least vacuum and the mesh's least repeat (eleven) moved them by up to 0.3%, or 2% in SbI3. A larger cell for the vibrations moved six crystals' entropies by up to 1.6%, and their lowest optical modes by up to 7%, but in 39 whose first cell had forces of over 0.04 eV/Å it moved the entropy by up to 6%, and in 17 of those a low mode by 10 to 58%. ", "For a random 30 early molecules of over 35 atoms, a longer search of the gas's shapes, from another seed, gained at most 0.6 kJ/mol (0.3% of the static energy). "], "spin": {"net_unpaired_electrons": "0", "about": "No other spin of the crystal's own molecule was calculated."}, "sublimation": [{"change": "Fe(C6H4N)(C5H5), crystal → Fe(C6H4N)(C5H5), gas", "static_energy_kJ_per_mol": {"rev-vdW-DF2": 101.5, "r²SCAN-D4": 93.9, "r²SCAN+rVV10": 106.4, "PBE0-D4": 92.9, "range": "13.5 kJ/mol, 14% of their mean size"}, "enthalpy_at_298_K_kJ_per_mol": {"rev-vdW-DF2": 95.9, "r²SCAN-D4": 88.3, "r²SCAN+rVV10": 100.8, "PBE0-D4": 87.2, "range": "13.6 kJ/mol, 15% of their mean size"}, "entropy_at_298_K_and_1_bar_J_per_mol_K": 201, "zero_point_change_kJ_per_mol": -3.5}], "vapour_pressure_over_the_crystal": {"°C": [25, 50, 100, 150], "log10_Pa": {"rev-vdW-DF2": [0.0], "r²SCAN-D4": [0.1, 1.2, 3.1, 4.6], "r²SCAN+rVV10": [-0.8, 1.4, 3.0], "PBE0-D4": [0.2, 1.4, 3.3, 4.7]}, "K_at_which_it_is_133_Pa_(1_Torr)": {"rev-vdW-DF2": 375, "r²SCAN-D4": 345, "r²SCAN+rVV10": 394, "PBE0-D4": 341, "range": "53 K, 15% of their mean size"}}, "parts_of_the_first_static_energy_kJ_per_mol": {"parting_the_rigid_molecules_in_rev-vdW-DF2": 102.8, "their_relaxing_in_the_gas_in_rev-vdW-DF2": -1.3, "the_D4_term_of_r²SCAN-D4": 50.2, "the_D4_term_of_PBE0-D4": 84.6}, "in_rev-vdW-DF2": {"mean_bonds_Å": {"measured": {"Fe–C": 2.037}, "relaxed_crystal": {"Fe–C": 2.035}, "gas": {"Fe–C": 2.033}}, "crystal": {"density_g_per_cm3": 1.65, "short_contacts_between_molecules_Å": {"N···H": 2.5, "C···H": 2.7, "N···C": 3.27}, "lowest_optical_modes_at_Γ_cm-1": "39 43 44 50 53 55 55 55 61 62 63 66", "space_group": "P2_12_12_1", "hall_symbol": "P 2ac 2ab", "cell_Å_and_degrees": [7.52, 10.263, 11.007, 90.0, 90.0, 90.0], "fractional_sites": "Fe 0.2654 0.6131 0.1994; N 0.2823 0.8590 0.4894; C 0.3247 0.8172 0.3949; C 0.9994 0.5818 0.2196; C 0.0653 0.5132 0.1154; C 0.0951 0.5362 0.3240; C 0.2013 0.4254 0.1554; C 0.2201 0.4398 0.2844; C 0.3810 0.7317 0.0723; C 0.5114 0.6487 0.1277; C 0.2953 0.8062 0.1650; C 0.5089 0.6702 0.2561; C 0.3759 0.7694 0.2796; H 0.8982 0.6577 0.2206; H 0.0206 0.5260 0.0221; H 0.0781 0.5722 0.4163; H 0.2774 0.3597 0.0980; H 0.3169 0.3897 0.3412; H 0.3495 0.7351 0.9759; H 0.5947 0.5781 0.0806; H 0.1895 0.8777 0.1540; H 0.5916 0.6239 0.3250"}, "gas": {"Fe(C6H4N)(C5H5)": {"search": "The learned potential OrbMol-v2 relaxed 24 shaken starts, with any groups turned, and no other isomer tried. DFT relaxed the shape that it has in the crystal's start, and the potential's lowest. The first ended lower, by 4.0 kJ/mol. One ring was then turned halfway to its next atom and it was relaxed again, which gained under 0.3 kJ/mol, if anything.", "ligand_atoms_at_bonding_distance": "Fe has 10 C", "dipole_D": 5.01, "symmetry_within_0.3_Å": {"symmetry_number": 1}, "lowest_modes_cm-1": "39 78 159 168 189 314 366 377 466 484 488 512", "structure_Å": "Fe -0.304 -0.283 0.107; N 2.451 2.529 -1.008; C 2.072 1.542 -0.512; C -1.497 -0.144 -1.539; C -2.052 -1.063 -0.589; C -1.370 1.131 -0.899; C -2.268 -0.353 0.638; C -1.848 1.003 0.445; C 0.959 -1.859 0.401; C 0.739 -1.155 1.629; C 1.493 -0.942 -0.556; C 1.133 0.206 1.448; C 1.614 0.344 0.092; H -1.197 -0.380 -2.557; H -2.251 -2.118 -0.760; H -0.937 2.027 -1.340; H -2.661 -0.776 1.560; H -1.862 1.791 1.195; H 0.734 -2.907 0.217; H 0.316 -1.576 2.539; H 1.764 -1.155 -1.587; H 1.086 1.006 2.183"}}}, "run_times": ["r²SCAN single point on a molecule, to choose its spin, in VASP (22 atoms): 55 s on 16 vCPUs (AMD EPYC).", "rev-vdW-DF2 relaxation of a crystal and its cell in VASP (88 atoms): 453 s on 16 vCPUs (AMD EPYC).", "rev-vdW-DF2 force constants of a crystal by finite differences in VASP, 3 runs (176 atoms): 3,644 to 4,289 s each on 16 vCPUs (AMD EPYC, Intel Xeon).", "phonons and free energies from the force constants, in Phonopy (88 atoms): 4 s on 4 vCPUs (AMD EPYC).", "single points on a crystal, up to r²SCAN+rVV10, in VASP (88 atoms): 189 s on 16 vCPUs (AMD EPYC).", "single points on a crystal, up to PBE0, in VASP (88 atoms): 1,282 s on 16 vCPUs (AMD EPYC).", "rev-vdW-DF2 single point on a molecule in its crystal's shape, in VASP (22 atoms): 90 s on 16 vCPUs (Intel Xeon).", "a search of a molecule's shapes, with the learned potential OrbMol-v2 (22 atoms): 70 s on 8 vCPUs (AMD EPYC).", "rev-vdW-DF2 relaxation of a molecule in VASP, 3 runs (22 atoms): 433 to 1,287 s each on 16 vCPUs (AMD EPYC).", "rev-vdW-DF2 force constants of a molecule by finite differences in VASP, 2 runs (22 atoms): 1,889 to 2,699 s each on 16 vCPUs (AMD EPYC).", "single points on a molecule, up to r²SCAN+rVV10, in VASP (22 atoms): 272 s on 16 vCPUs (AMD EPYC).", "single points on a molecule, up to PBE0, in VASP (22 atoms): 204 s on 16 vCPUs (AMD EPYC)."]}